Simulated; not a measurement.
{"series": "decomposition of an adsorbed fragment, as the reaction changes (crystal: Si; face: (001)-2×1; cover of the other sites: none; other atom's group: Cl; at the two atoms of one dimer (Si–SiH₂Cl and Ge–Cl))", "what_changes": "the reaction", "about": "These values are gathered from the members' own records, and the series may have further members that aren't given here. A pair of members is compared in the methods that have both. The methods disagree on it if two put it in opposite orders, each by more than any stated margin, and it's otherwise too close to tell if one is within that margin. Signs are counted likewise. A percentage is null where the mean size is within the margin. Agreement between methods doesn't show that they're right.", "quantities": [{"quantity": "the barrier from the lowest earlier minimum on the surface to the saddle, in eV", "methods_and_checks": ["Plane-wave PAW DFT on slabs in the DFT code, with no zero-point terms. A learned potential proposed the structures, r²SCAN+rVV10 converged them, and any other method is a single point on those. This sort of step missed our check against measurements. Against a barrier that we estimated from the measured lifetime of SiH₃ on Si(001) and an assumed prefactor, with zero-point terms added and the lowest of our mechanisms, r²SCAN+rVV10 was 0.34 eV too low (36% of its size). On the same structures the error was 0.34 eV (37%) in HSE06-D3(BJ), 0.53 eV (56%) in rev-vdW-DF2, 0.40 eV (43%) in RPBE. RPBE has no dispersion term, so can put a state that dispersion binds, as it does a large adsorbed molecule, far too high. The methods' agreement is therefore also counted without it."], "members": [{"member": "SiH₂Cl* → SiHCl* + H*", "note": "Its own record lists a doubt. In one of its states a bare dimer is flat, and the methods disagree on what that costs.", "r²SCAN+rVV10": 0.94, "HSE06-D3(BJ)": 1.06, "rev-vdW-DF2": 1.05, "RPBE": 1.13}, {"member": "SiH₂Cl* → SiH₂* + Cl*", "note": "Its own record lists a doubt.", "r²SCAN+rVV10": 0.56, "HSE06-D3(BJ)": 0.55, "rev-vdW-DF2": 0.49, "RPBE": 0.72}], "agreement": {"margin": 0.03, "all methods but RPBE": {"on_each_member's_sign": {"agree": 2, "disagree": 0}, "on_each_pair's_order": {"agree": 1, "disagree": 0}}, "all methods": {"on_each_member's_sign": {"agree": 2, "disagree": 0}, "on_each_pair's_order": {"agree": 1, "disagree": 0}}, "HSE06-D3(BJ) against r²SCAN+rVV10": {"on_each_member's_sign": {"agree": 2, "disagree": 0}, "on_each_pair's_order": {"agree": 1, "disagree": 0}, "mean_difference": 0.055, "mean_absolute_difference_as_percent_of_the_mean_size": 8.7, "mean_absolute_difference_in_changes_between_members_as_percent_of_their_mean_size": 34.2}, "rev-vdW-DF2 against r²SCAN+rVV10": {"on_each_member's_sign": {"agree": 2, "disagree": 0}, "on_each_pair's_order": {"agree": 1, "disagree": 0}, "mean_difference": 0.02, "mean_absolute_difference_as_percent_of_the_mean_size": 12.0, "mean_absolute_difference_in_changes_between_members_as_percent_of_their_mean_size": 47.4}, "RPBE against r²SCAN+rVV10": {"on_each_member's_sign": {"agree": 2, "disagree": 0}, "on_each_pair's_order": {"agree": 1, "disagree": 0}, "mean_difference": 0.175, "mean_absolute_difference_as_percent_of_the_mean_size": 23.3, "mean_absolute_difference_in_changes_between_members_as_percent_of_their_mean_size": 7.9}}}, {"quantity": "the largest rise on the whole way from the reactants to the products, any desorption included, in eV", "methods_and_checks": ["Plane-wave PAW DFT on slabs in the DFT code, with no zero-point terms. A learned potential proposed the structures, r²SCAN+rVV10 converged them, and any other method is a single point on those. This sort of step missed our check against measurements. Against a barrier that we estimated from the measured lifetime of SiH₃ on Si(001) and an assumed prefactor, with zero-point terms added and the lowest of our mechanisms, r²SCAN+rVV10 was 0.34 eV too low (36% of its size). On the same structures the error was 0.34 eV (37%) in HSE06-D3(BJ), 0.53 eV (56%) in rev-vdW-DF2, 0.40 eV (43%) in RPBE. RPBE has no dispersion term, so can put a state that dispersion binds, as it does a large adsorbed molecule, far too high. The methods' agreement is therefore also counted without it."], "members": [{"member": "SiH₂Cl* → SiHCl* + H*", "note": "Its own record lists a doubt. In one of its states a bare dimer is flat, and the methods disagree on what that costs.", "r²SCAN+rVV10": 0.94, "HSE06-D3(BJ)": 1.06, "rev-vdW-DF2": 1.05, "RPBE": 1.13}, {"member": "SiH₂Cl* → SiH₂* + Cl*", "note": "Its own record lists a doubt.", "r²SCAN+rVV10": 0.56, "HSE06-D3(BJ)": 0.55, "rev-vdW-DF2": 0.49, "RPBE": 0.72}], "agreement": {"margin": 0.03, "all methods but RPBE": {"on_each_member's_sign": {"agree": 2, "disagree": 0}, "on_each_pair's_order": {"agree": 1, "disagree": 0}}, "all methods": {"on_each_member's_sign": {"agree": 2, "disagree": 0}, "on_each_pair's_order": {"agree": 1, "disagree": 0}}, "HSE06-D3(BJ) against r²SCAN+rVV10": {"on_each_member's_sign": {"agree": 2, "disagree": 0}, "on_each_pair's_order": {"agree": 1, "disagree": 0}, "mean_difference": 0.055, "mean_absolute_difference_as_percent_of_the_mean_size": 8.7, "mean_absolute_difference_in_changes_between_members_as_percent_of_their_mean_size": 34.2}, "rev-vdW-DF2 against r²SCAN+rVV10": {"on_each_member's_sign": {"agree": 2, "disagree": 0}, "on_each_pair's_order": {"agree": 1, "disagree": 0}, "mean_difference": 0.02, "mean_absolute_difference_as_percent_of_the_mean_size": 12.0, "mean_absolute_difference_in_changes_between_members_as_percent_of_their_mean_size": 47.4}, "RPBE against r²SCAN+rVV10": {"on_each_member's_sign": {"agree": 2, "disagree": 0}, "on_each_pair's_order": {"agree": 1, "disagree": 0}, "mean_difference": 0.175, "mean_absolute_difference_as_percent_of_the_mean_size": 23.3, "mean_absolute_difference_in_changes_between_members_as_percent_of_their_mean_size": 7.9}}}, {"quantity": "the reaction energy, in eV", "methods_and_checks": ["Plane-wave PAW DFT on slabs in the DFT code, with no zero-point terms. A learned potential proposed the structures, r²SCAN+rVV10 converged them, and any other method is a single point on those. This sort of step missed our check against measurements. Against a barrier that we estimated from the measured lifetime of SiH₃ on Si(001) and an assumed prefactor, with zero-point terms added and the lowest of our mechanisms, r²SCAN+rVV10 was 0.34 eV too low (36% of its size). On the same structures the error was 0.34 eV (37%) in HSE06-D3(BJ), 0.53 eV (56%) in rev-vdW-DF2, 0.40 eV (43%) in RPBE. RPBE has no dispersion term, so can put a state that dispersion binds, as it does a large adsorbed molecule, far too high. The methods' agreement is therefore also counted without it."], "members": [{"member": "SiH₂Cl* → SiHCl* + H*", "note": "Its own record lists a doubt. In one of its states a bare dimer is flat, and the methods disagree on what that costs.", "r²SCAN+rVV10": -0.88, "HSE06-D3(BJ)": -0.8, "rev-vdW-DF2": -0.73, "RPBE": -0.77}, {"member": "SiH₂Cl* → SiH₂* + Cl*", "note": "Its own record lists a doubt.", "r²SCAN+rVV10": -0.78, "HSE06-D3(BJ)": -0.72, "rev-vdW-DF2": -0.66, "RPBE": -0.62}], "agreement": {"margin": 0.03, "all methods but RPBE": {"on_each_member's_sign": {"agree": 2, "disagree": 0}, "on_each_pair's_order": {"agree": 1, "disagree": 0}}, "all methods": {"on_each_member's_sign": {"agree": 2, "disagree": 0}, "on_each_pair's_order": {"agree": 1, "disagree": 0}}, "HSE06-D3(BJ) against r²SCAN+rVV10": {"on_each_member's_sign": {"agree": 2, "disagree": 0}, "on_each_pair's_order": {"agree": 1, "disagree": 0}, "mean_difference": 0.07, "mean_absolute_difference_as_percent_of_the_mean_size": 8.4, "mean_absolute_difference_in_changes_between_members_as_percent_of_their_mean_size": 20.0}, "rev-vdW-DF2 against r²SCAN+rVV10": {"on_each_member's_sign": {"agree": 2, "disagree": 0}, "on_each_pair's_order": {"agree": 1, "disagree": 0}, "mean_difference": 0.135, "mean_absolute_difference_as_percent_of_the_mean_size": 16.3, "mean_absolute_difference_in_changes_between_members_as_percent_of_their_mean_size": 30.0}, "RPBE against r²SCAN+rVV10": {"on_each_member's_sign": {"agree": 2, "disagree": 0}, "on_each_pair's_order": {"agree": 1, "disagree": 0}, "mean_difference": 0.135, "mean_absolute_difference_as_percent_of_the_mean_size": 16.3, "mean_absolute_difference_in_changes_between_members_as_percent_of_their_mean_size": 50.0}}}]}